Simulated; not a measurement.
{"formula": "Ti4C3O", "space_group": "R-3m", "property": "surface energy and work function", "of": {"face": "(0 1 -1 8)", "termination": "Ti4C3O, with Ti4C3O at 2.16 Å beneath it as cut"}, "method": {"name": "r²SCAN on a slab", "program": "dft", "known_error": "In our r²SCAN tests, work functions were 0.2 eV too low on average and up to 0.7 (37 faces of 16 crystals), and five elements' mean surface energies within 21% of measurement; compounds' are untested."}, "notes": ["The surface stress is rough: in our test on one face of a metal, it went from 0.8 to 1.9 N/m with the mesh and the thickness.", "The cut breaks 16.0 Ti–C (2.06 to 2.22 Å) and 5.3 Ti–O (2.25 Å) bonds per nm², for the two new faces together.", "The slab is bare and stoichiometric. A learned potential (PET-OMat) chose its cut and starting positions, from which r²SCAN relaxed it. A reconstruction may have been missed, and no other thickness was tried."], "caution": "The crystal's structure or ground state is in some doubt; see the notes after the results.", "structure": {"cell": {"a": 3.063, "c": 29.871}, "sites": [["Ti", "6c", 0, 0, 0.1204], ["Ti", "6c", 0, 0, 0.3734], ["C", "3a", 0, 0, 0], ["C", "6c", 0, 0, 0.2485], ["O", "3b", 0, 0, 0.5]], "relaxed_in": "r²SCAN", "starting_structure": "a calculated one, made by putting other elements into a structure from the Materials Project or the Crystallography Open Database and relaxing it with the learned potential PET-OMat", "slab": {"atoms": 40, "thickness_A": 10.8, "surface_cell": {"a": 3.06, "b": 12.21, "gamma": 90.0}}}, "values": {"surface_energy_J_per_m2": 1.66, "work_function_eV": 3.43, "tensile_surface_stress_averaged_over_directions_N_per_m": 3.6, "outer_atoms_move_out_from_slab_middle_A": {"Ti": {"least": -0.23, "greatest": -0.03}, "C": 0.06, "O": -0.07}}, "ground_state": {"method": "r²SCAN", "program": "dft", "energy_above_hull_meV_per_atom": 31, "magnetic_order": "none"}, "notes_on_the_results": {"notes": ["The remaining notes are on the crystal's structure and ground state.", "Another structure of this formula, one from Alexandria in space group Cmmm, lies 25 meV per atom below the crystal."]}, "run_times": {"this_property": ["The learned potential PET-OMat, first guess at the structure, which DFT may not use (8 atoms): 11 s on 4 vCPUs (Intel Xeon).", "The learned potential PET-OMat, screening and relaxations of candidate slabs, 3 runs (at most 112 atoms): from 26 s (1 face) to 2.4 min (13 faces) on 16 vCPUs (AMD EPYC), summing to 3.8 min.", "r²SCAN relaxation in a fixed cell, 3 runs (cell with vacuum): from 27 s (40 atoms, 36 k-points, 6 steps) to 48 s (32 atoms, 48 k-points, 6 steps) on 16 vCPUs (AMD EPYC), summing to 1.8 min.", "r²SCAN single point, 6 runs: from 23 s (8 atoms, 2,700 k-points) to 52 s (16 atoms, 1,386 k-points) on 16 vCPUs (AMD EPYC), summing to 3.8 min.", "Together these used 2.5 vCPU-hours.", "These runs were for 3 cuts of its faces together."]}}